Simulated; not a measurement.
{"formula": "La3MgAg", "space_group": "Cmcm", "property": "orbital make-up of the electronic states", "method": {"name": "r²SCAN, with Löwdin's projections of the states", "program": "our DFT code", "known_error": "In our tests on 61 crystals, our DFT code and VASP agreed within 0.05 eV on a centre and 1 point on a share nine times in ten, but another choice of orbitals often changes a share by 10 to 60% of itself, and typically moves a centre by 0.1 eV, or by 0.3 for an early metal's d and 0.7 for a metal's p."}, "notes": ["Our DFT code projects the states on free atoms' orbitals, made orthogonal by Löwdin's method, and our own script averages over energy, so counts and shares are approximate.", "A shell's centre is the mean energy of the middle 80% of its filled states, over all its element's atoms, and its marks are the means around their 10% and 90% points. Its count includes its share of the bonds, so a formally empty shell has one too.", "Energies are from the Fermi level, and states are counted down to −12 eV, or −17 for La 5d. A shell may have gaps between its marks, so its centre is a mean and needn't be a level. Weight in a distant band can pull a mark far out, and the centre too.", "Densities of states are of both spins, and are converged to about 5%, except beside narrow peaks and in dips. Those at the Fermi level are averaged over about 0.1 eV, so beside a steep edge they take in its tail.", "The rest of the states lies in shells that aren't named, such as most elements' outer s, or in no orbital, as between the atoms. Most metals' empty p shells aren't projected on, so their neighbours' counts and shares take in part of that weight.", "The d shell of La is wide enough to take in part of the neighbours' states, so its weight in the filled states and at the Fermi level can be too high.", "The f shell of La is empty in the free atom, so its count is mixed in from other states, and its weight in the filled states and at the Fermi level depends much on the projection."], "caution": "The crystal's structure or ground state is in some doubt; see the notes after the results.", "values": {"filled_shells": {"La 5d": {"electrons_per_atom": 2.4, "centre_eV": -1.12, "lower_mark_eV": -3.1, "upper_mark_eV": -0.2}, "La 4f": {"electrons_per_atom": 0.1, "centre_eV": -0.77, "lower_mark_eV": -3.2, "upper_mark_eV": -0.1}, "Ag 4d": {"electrons_per_atom": 9.7, "centre_eV": -4.71, "lower_mark_eV": -4.8, "upper_mark_eV": -4.6}}, "states_at_the_fermi_level_per_eV_per_atom": 0.96, "mean_states_per_eV_per_atom_in_ranges_from_the_fermi_level": {"−1.5 to 0 eV": 0.97, "−0.3 to 0 eV": 1.05, "0 to 0.3 eV": 0.95, "0 to 1.5 eV": 1.3}, "shares_at_the_fermi_level_percent": {"La 5d": 76, "La 4f": 6, "Ag 4d": 2, "the rest": 16}, "states_at_the_fermi_level_per_eV_per_atom_of_its_element": {"La 5d": 1.21, "La 4f": 0.1, "Ag 4d": 0.094}}, "structure": {"cell": {"a": 5.513, "b": 20.654, "c": 5.508}, "sites": [["La", "4c", 0, 0.0603, 0.25], ["La", "4c", 0, 0.2496, 0.25], ["La", "4c", 0, 0.4368, 0.25], ["Mg", "4c", 0, 0.8469, 0.25], ["Ag", "4c", 0, 0.6548, 0.25]], "relaxed_in": "r²SCAN", "starting_structure": "a calculated one from the Alexandria database"}, "ground_state": {"method": "r²SCAN", "program": "our DFT code", "energy_above_hull_meV_per_atom": 57, "magnetic_order": "ferrimagnetic"}, "notes_on_the_results": {"notes": ["Within 1.5 eV of the Fermi level the density of states, per eV and atom and averaged over about 0.1 eV, is highest (2.62) at the upper end of that range. Within 1.5 eV of the Fermi level it is lowest (0.52) at the lower end of that range.", "The remaining notes are on the crystal's structure and ground state.", "DFT often gives a metal weak moments that the real one lacks, so this one's may not be real."]}, "run_times": {"this_property": ["Our DFT code, r²SCAN single point with density of states (20 atoms, 147 k-points, 576-point k-mesh for the density of states, spin-polarised): 9.7 min on 16 vCPUs (AMD EPYC)."]}}